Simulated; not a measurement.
{"formula": "VF3·2H2O", "space_group": "P2_1/c", "property": "magnetic ground state among collinear orders", "method": {"name": "r²SCAN+U+rVV10 (U = 1 eV on V)", "program": "dft", "known_error": "On oxides and halides with a U in our tests, it told rightly whether a magnet has a net moment or is an antiferromagnet in 158 of 184, missed measured ordered moments by 0.3 μB on average, and gave an order to 10 of 11 that really have none. Its competing phases and elements may have used one too. Put on one zero, their energies agreed within 0.13 meV per atom in nine of ten, but about one magnetic run in fifty ended in another state."}, "notes": ["The moments are spins alone, and a site's is that within a sphere whose radius is about 0.4 of its atom's shortest bond.", "A label such as V1 counts that element's sites, in the structure's order.", "In our tests on five chlorides and bromides, the gap in r²SCAN with a U was up to 1.5 eV too narrow. We have tested no fluoride, whose gap may be several eV too narrow."], "caution": "Some of these results are doubtful; see the notes after them.", "values": {"magnetic_order": "antiferromagnetic", "kind_of_order_is_decided_in_this_method": true, "net_moment_μB_per_formula_unit": 0.0, "site_moments_μB": {"V1": [1.51, -1.51], "V2": [1.51, -1.51]}, "list_of_orders": [{"order": "spins opposed in all of the V1–V2 pairs at 3.76 Å, all at 5.10 Å, all at 5.59 Å and none of the V1–V1 pairs at 6.06 Å", "energy_meV_per_magnetic_atom": -1.8}, {"order": "spins opposed in all of the V1–V2 pairs at 3.76 Å, all at 5.10 Å, half at 5.59 Å and half of the V1–V1 pairs at 6.06 Å", "energy_meV_per_magnetic_atom": -1.8}, {"order": "spins opposed in all of the V1–V2 pairs at 3.76 Å, none at 5.10 Å, half at 5.59 Å and half of the V1–V1 pairs at 6.06 Å", "energy_meV_per_magnetic_atom": -1.8}, {"order": "the ground state's order (spins opposed in all of the V1–V2 pairs at 3.76 Å, all at 5.10 Å, none at 5.59 Å and all of the V1–V1 pairs at 6.06 Å)", "energy_meV_per_magnetic_atom": -1.8}, {"order": "parallel spins", "energy_meV_per_magnetic_atom": 0}]}, "structure": {"cell": {"a": 5.398, "b": 9.81, "c": 7.161, "beta": 107.98}, "sites": [["V", "2a", 0, 0, 0], ["V", "2d", 0.5, 0, 0.5], ["O", "4e", 0.1265, 0.1634, 0.875], ["O", "4e", 0.2464, 0.6293, 0.0699], ["H", "4e", 0.2238, 0.148, 0.7812], ["H", "4e", 0.2265, 0.2318, 0.9684], ["H", "4e", 0.2464, 0.7241, 0.0246], ["H", "4e", 0.2485, 0.6326, 0.2075], ["F", "4e", 0.244, 0.6183, 0.4401], ["F", "4e", 0.2445, 0.0478, 0.2512], ["F", "4e", 0.3854, 0.1483, 0.6231]], "relaxed_in": "r²SCAN+U+rVV10 (U = 1 eV on V)", "starting_structure": "a measured one from the Crystallography Open Database"}, "ground_state": {"method": "r²SCAN+U+rVV10", "program": "dft", "energy_above_hull_meV_per_atom": 0}, "notes_on_the_results": {"notes": ["By their coarse meshes of k-points, the list's energies can be several meV off.", "Its volume ends 5% smaller than in the measured structure from which it began. The calculation leaves out thermal and zero-point expansion.", "Spins are opposed in all of the V1–V2 pairs at 3.76 Å and in all at 5.11 Å. The spins form alternating (001) layers, 3.4 Å apart. The pairs that F bridges at over 140° are V–F–V at 3.76 Å (152°), all opposed.", "This is the lowest state found from 20 collinear starts. The list's distances and energies, per V, are from rougher runs with fewer k-points, on the structure relaxed from parallel spins. With the two compared states relaxed and with the full k-points, this state lies 2.8 meV per V below parallel spins. The list leaves out further states, from −0.9 up.", "The electrons with a U may settle in several states, and this is the lowest that a search found in this cell."]}}